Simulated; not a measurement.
{"fragment": "SiHI2", "formula": "SiHI2", "covered_by": "CO*, 4 in the cell, or 3.6 a nm²", "face": "CoSi₂(111)", "about": "Part of a network of reactions for the thermal atomic layer deposition of CoSi2 on itself. The slab was cut from the crystal at rev-vdW-DF2's lattice (a = 5.349 Å), and is 10.7 Å thick, with its lowest 50% of atoms held and Si outermost. In rev-vdW-DF2 it had the lowest surface energy of 18 endings of 9 low-index faces that aren't polar, each in its smallest cell, at chemical potentials midway between those of the film's equilibria with its two neighbouring solids. In rev-vdW-DF2's tests of this slab with Cl, CO and an adatom, a finer k-mesh than the energies' moved an energy of adsorption by up to 0.02 eV (1.6%), a wider cell (where the site was the same) by 0.01 eV (1.2%), and more held layers by 0.09 eV (7.5%), where the percentages are of those energies' mean size.", "method": "Plane-wave PAW DFT in our DFT code. rev-vdW-DF2 made the structures and vibrations, from starts that learned potentials proposed, and r²SCAN+rVV10, optB88-vdW and RPBE are single points on those structures. optB88-vdW is close kin to rev-vdW-DF2, so their agreement shows little. RPBE has no dispersion, so it binds large fragments too weakly, to the slab and to each other. A star marks what is adsorbed. Energies are electronic, with no zero-point energy unless they say so. PET-MAD ran with D3 dispersion. The slab is Co36Si72, with its lowest 54 atoms held, in a cell of 1.12 nm² by 27.5 Å, with a dipole correction. Its k-mesh is 2×2 shifted for structures and 3×3 shifted for energies, which are extrapolated from a Gaussian smearing of 0.2 eV. Each energy had a search for lower electronic states. rev-vdW-DF2's also tested for a magnet, and the other methods have spin only where it found one. In a bond or a structure the slab's atoms are marked (s) and the layer's (l), and z is from the slab's highest atom under the layer alone. Atoms count as bonded within 1.22 times the sum of their covalent radii plus 0.1 Å, and hollows of different stacking aren't told apart. Wavenumbers are with the slab held still, so by the reduced mass the stretch of a bond to one of its atoms is too low, by up to about half where that atom is much the lighter. The layer is held still too, so the stretch of a heavy atom's bond to one of its light atoms can be several times too low. The layer's copies are spectators, and whatever the equation names is added to them. Every structure has that same count, which stay whole on the slab but are arranged anew, and its energy is taken against the layer alone, as its own search arranged it, which needn't be the lowest way. What is added can squeeze the spectators into the rest of a small cell, which can cost more than on a wide face at this coverage. Only a metal atom that is added, bare or in a complex, may bond to spectators, and not if one of its ligands is their like. Any other bond to one counts as another species, and so as another step. Whether such a layer would form, or last at a process's temperature, isn't tested here.", "the_layer_alone_in_rev-vdW-DF2": {"copies_by_their_bonds": {"C to 1 Co": 4}}, "known_errors": ["Against 9 binding energies of H, O and small molecules on Ru, Rh and Ir, derived from measurements, the mean absolute error was 0.33 eV (29% of the mean size) in rev-vdW-DF2, 0.49 (43%) in r²SCAN+rVV10, 0.33 (29%) in optB88-vdW and 0.29 (25%) in RPBE. In rev-vdW-DF2, all of them were too strong. RPBE's error is mostly that of NH₃ and two alkanes, which it binds too weakly or not at all. In rev-vdW-DF2, 7 differences between them of over 0.2 eV (0.61 on average) were 25% off, and 100% had the right sign. So rev-vdW-DF2 missed our pass mark (0.2 eV and 25%, with differences under 50% off and 85% right in sign). Trends between faces are barely tested. No measured case had a halogen, a precursor or a large ligand, or was on Mo or a compound.", "That check is of clean faces. Among spectators only two values were checked, water's binding among O on Ru and CO's barrier to burning among O on Rh (with 0.44 of a layer, against the measured 0.5), and the mean absolute error was 0.18 eV (20% of the mean size) in rev-vdW-DF2, 0.33 (37%) in r²SCAN+rVV10, 0.18 (21%) in optB88-vdW and 0.27 (30%) in RPBE. These are too few for a pass.", "A lower arrangement may exist. A fragment that is no step's reactant has seldom had such a start.", "Of 161 random states and tops on covered faces, a search twice as long from another seed found one lower by over 0.1 eV for 29 (18%), by 1.12 eV at most, and only a higher one for 25. It found one for 1 of the 2 that had none.", "In 14 random cases with no spin in the narrower cells, VASP's r²SCAN+rVV10 gave the saddles' heights over their two ends within 0.008 eV of this program's on average (1.0% of their mean size), and 0.04 eV at worst."], "search": "The learned potential PET-MAD relaxed 65 starts, and then 32 changes to the lowest. Some were set aside, as it broke up (2 starts); it bonded to a spectator (1 start). Another learned potential relaxed the lowest again. DFT relaxed 5 of the proposed structures.", "reaction": "2 HI(g) + SiH4(g) → SiHI2* + 2.5 H2(g)", "its_energy_eV": {"covered": {"rev-vdW-DF2": -2.37, "r²SCAN+rVV10": -2.54, "optB88-vdW": -2.4, "RPBE": -1.14, "range": "1.40 eV, 66% of their mean size (0.17 eV without RPBE)", "signs": "agree"}, "clean": {"rev-vdW-DF2": -2.69, "r²SCAN+rVV10": -2.85, "optB88-vdW": -2.69, "RPBE": -1.65}}, "rise_from_the_clean_face_eV": {"rev-vdW-DF2": 0.32, "r²SCAN+rVV10": 0.31, "optB88-vdW": 0.29, "RPBE": 0.52, "range": "0.23 eV, 64% of their mean size (0.03 eV without RPBE)", "signs": "agree"}, "in_rev-vdW-DF2": {"bonded": "Si to 1 Co and 2 Si; I to 1 Si", "bonded_on_the_clean_face": "Si to 1 Co and 2 Si", "bonds_to_the_slab_Å": {"Si2–Co(s)": [2.25], "Si2–Si(s)": [2.75, 2.83], "I4–Si(s)": [3.02]}, "own_bonds_Å": {"I1–Si2": 2.51, "Si2–H3": 1.5, "Si2–I4": 2.6}, "bader_charge_e": 0.01, "bader_charges_e": {"I1": -0.44, "Si2": 1.42, "H3": -0.61, "I4": -0.35}, "work_function_eV": {"the_layer_alone": 5.38, "with_it": 5.26}, "wavenumbers_cm-1": "19 31 48 57 65 94 221 284 347 673 704 2087", "to_the_nearest_spectators_Å": ["I4–C(l) 3.68", "I4–O(l) 3.70", "I4–O(l) 4.55"], "structure_Å": "I1 0.00 0.00 3.21; Si2 -2.04 -0.38 1.81; H3 -3.03 0.59 2.39; I4 -3.11 -2.46 2.96; Co(s) -1.88 -0.62 -0.42; Si(s) -1.85 1.64 -0.04; Si(s) -3.73 -1.83 0.07; C(l) -5.87 -0.52 1.47; O(l) 0.22 -4.04 2.65; O(l) -7.42 -3.87 2.62"}, "doubts": ["Some of these results are doubtful; see the notes after them."], "notes_on_the_results": {"doubts": ["In rev-vdW-DF2 2 of 6 starts of SiHI2* on the clean face didn't stay as they were. The lowest of those became SiHI* + I*, 0.36 eV below the given state, which may be short-lived."]}, "run_times": ["a search for a fragment's layers with the learned potential PET-MAD (144 atoms): 5,457 s on 16 vCPUs (AMD EPYC).", "anneals by molecular dynamics, and relaxations with a learned potential, and not DFT (116 atoms): 148 s on one shared H100.", "relaxations with a learned potential, and not DFT, 2 runs (116 to 120 atoms): 1 s each on one shared H100.", "rev-vdW-DF2 relaxation of a slab in our DFT code, 9 runs (116 to 120 atoms): 52 to 300 s each on 16 vCPUs (AMD EPYC, Intel Xeon).", "rev-vdW-DF2 single point on a slab in our DFT code, with a search for lower electronic states, 3 runs (116 to 120 atoms): 50 to 374 s each on 16 vCPUs (AMD EPYC).", "a search for a fragment's poses with the learned potential PET-MAD (112 atoms): 937 s on 16 vCPUs (AMD EPYC).", "a search for a fragment's poses among spectators with the learned potential PET-MAD (120 atoms): 566 s on 16 vCPUs (Intel Xeon).", "r²SCAN+rVV10 single point on a slab in our DFT code, with a search for lower electronic states, 2 runs (116 to 120 atoms): 151 to 226 s each on 16 vCPUs (AMD EPYC).", "optB88-vdW single point on a slab in our DFT code, with a search for lower electronic states, 2 runs (116 to 120 atoms): 46 to 78 s each on 16 vCPUs (AMD EPYC).", "RPBE single point on a slab in our DFT code, with a search for lower electronic states, 2 runs (116 to 120 atoms): 49 to 57 s each on 16 vCPUs (AMD EPYC).", "rev-vdW-DF2 force constants of an adsorbate by finite differences in our DFT code (120 atoms): 960 s on 16 vCPUs (Intel Xeon)."]}